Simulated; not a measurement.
{"formula": "Mg3(PO4)2", "space_group": "P2_1/c", "property": "spin–orbit splittings at the band edges", "method": {"name": "r²SCAN with spin–orbit coupling", "program": "dft", "known_error": "In our tests on 11 semiconductors with no atom heavier than tellurium, r²SCAN's split-off energies were typically 5% under the measured ones (in Carrier and Wei, arXiv:cond-mat/0403409), while its gaps are usually too narrow, and its spin splittings have had only one test against measurement (Sakano et al., arXiv:1205.3005)."}, "notes": ["The bands, and so the gap, were made self-consistent with spin–orbit coupling, with no atom moved.", "The crystal has an inversion, which with time reversal keeps every level twofold, so no band's spins are split.", "Coordinates of k are in the reciprocal axes of the conventional cell.", "The remaining notes are on the crystal's structure and ground state.", "The gap in r²SCAN is typically 20 to 30% too narrow, by our tests."], "values": {"r²SCAN_gap_without_the_coupling_eV": 5.94, "r²SCAN_gap_with_the_coupling_eV": 5.94, "valence_top_at": "near k = (0, 0, 0.32)", "conduction_bottom_at": "Γ", "valence_spin_splitting_meV": 0, "valence_spin_splitting_coefficient_α_eV_Å": 0, "conduction_spin_splitting_meV": 0, "conduction_spin_splitting_coefficient_α_eV_Å": 0}, "structure": {"cell": {"a": 5.084, "b": 8.209, "c": 8.848, "beta": 120.92}, "sites": [["Mg", "2a", 0, 0, 0], ["Mg", "4e", 0.0118, 0.1435, 0.6076], ["P", "4e", 0.3363, 0.6952, 0.301], ["O", "4e", 0.1823, 0.6355, 0.7394], ["O", "4e", 0.1922, 0.5752, 0.145], ["O", "4e", 0.26, 0.6449, 0.4416], ["O", "4e", 0.3173, 0.1989, 0.1234]], "relaxed_in": "r²SCAN", "starting_structure": "a measured one from the Crystallography Open Database"}, "ground_state": {"method": "r²SCAN", "program": "dft", "energy_above_hull_meV_per_atom": 0, "magnetic_order": "none"}, "notes_on_the_results": {"notes": ["Without the coupling, neither edge is a threefold level that lies clear of the other bands, so no split-off energy is given."]}, "run_times": {"this_property": ["r²SCAN+SOC single point with band energies (26 atoms, 36 k-points, with a search for the band edges): 8.4 min on 16 vCPUs (AMD EPYC)."]}}